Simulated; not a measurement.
{"formula": "Cu2CdGeSeS3", "space_group": "Cm", "property": "lattice thermal conductivity", "of": {"temperature_K": 600}, "method": {"name": "the phonons' Boltzmann equation with three-phonon, four-phonon and isotope scattering, and wave-like tunnelling between branches, on forces from r²SCAN", "program": "The DFT code, phono3py 4.13 and FourPhonon 1.3, with our own scripts for the force constants", "known_error": "In our tests near 300 K, some in PBEsol, crystals that were too anharmonic for this method or had imaginary modes came out at 0.3 to 4 times the measured value."}, "notes": ["Se and S are ordered here on sites with like surroundings, over which a real sample may mix them at random. The conductivity is the ordered model's. Scattering by disorder is left out, so the disordered alloy's may be several times lower, above all where it mixes unlike masses.", "Wavevectors q are in the reciprocal axes of the conventional cell.", "The remaining notes are on the crystal's structure and ground state.", "r²SCAN puts Cu's and Ag's filled d levels too high, so such a compound's gap is typically 0.6 to 1.1 eV too narrow, and can close."], "caution": "Some of these results are doubtful; see the notes after them.", "structure": {"cell": {"a": 7.872, "b": 7.862, "c": 6.581, "beta": 126.17}, "sites": [["Cu", "4b", 0, 0.2353, 0], ["Cd", "2a", 0.4909, 0, 0.4775], ["Ge", "2a", 0.9838, 0, 0.4829], ["Se", "2a", 0.3571, 0, 0.762], ["S", "2a", 0.8914, 0, 0.7488], ["S", "4b", 0.3561, 0.2743, 0.2184]], "relaxed_in": "r²SCAN", "starting_structure": "a calculated one from the Open Quantum Materials Database"}, "values": {"conductivity_W_per_m_K": null}, "ground_state": {"method": "r²SCAN", "program": "dft", "energy_above_hull_meV_per_atom": 14, "magnetic_order": "none"}, "notes_on_the_results": {"notes": ["The conductivity isn't settled, since in displacements as large as thermal motion's at 600 K the cubic forces are 31.0% of the harmonic ones, and we trust force constants of the lattice at rest only up to 30%. Its phonons' widths are on average 7.3% of their frequencies. The fitted force constants give no imaginary phonon.", "The solution itself came to 1.89 W/(m K), as a mean over directions. That and the figures below may be far off, and count as no values. In our tests, crystals that were too anharmonic mostly came out at 0.4 to 0.9 times their measured conductivities, but CuI at 4 times. The force constants were fitted to the forces in 178 randomly displaced supercells, with Born charges found by perturbation theory with r²SCAN.", "By direction, the solution came to 2.12 W/(m K) along a, 2.01 along b and 1.77 along c, and its principal values are 1.53, 2.01 and 2.12. The lowest lies 4° from the normal to a and b.", "The heat capacity is 1.97 MJ/(m³ K). In displacements as large as classical thermal motion's, the cubic forces are 31% of the harmonic ones. The strongest bonds set that figure, which says little of a loosely held atom. Over all the modes, most of which carry little heat, the phonons' widths are on average 7.3% of their frequencies, and would be 4.3% without four-phonon scattering. Four-phonon collisions make 26% of the scattering of those that carry the heat.", "Half of the heat is carried by phonons below 30 cm⁻¹, and nine tenths below 59, in a spectrum that reaches 378 and whose widest gap runs from 196 to 239. Half is carried by free paths of over 54 nm, in modes that hold 0.29% of the heat capacity. Half is carried by phonons that are faster than 2.3 km/s, and half by those that live longer than 23 ps. These medians follow whichever modes still carry the heat, so more scattering can raise them.", "By frequency, 24% of the heat is carried below 20 cm⁻¹, and from there, in steps of 10 cm⁻¹, the shares are 25, 25, 10, 6, 3, 2 and 2%, with 4% above 90. By branch, counted from the lowest at each wavevector, the first 6 carry 36, 32, 22, 1, 2 and 2%, and the other 18 together 5%.", "These are the 8 modes with the largest shares of the heat on this mesh of 1,458 wavevectors, each with its number of equivalent wavevectors, its frequency, speed and lifetime, and their joint share: branch 1 at q = (1/9, 1/9, 0), ×4, 16 cm⁻¹, 2.6 km/s, 78 ps, 3.4%; branch 3 at q = (1/9, 1/9, −1/9), ×4, 35 cm⁻¹, 4.4 km/s, 24 ps, 2.9%; branch 3 at q = (0, 1/9, 0), ×2, 23 cm⁻¹, 4.8 km/s, 40 ps, 2.9%; branch 1 at q = (1/9, 1/9, −1/9), ×4, 16 cm⁻¹, 2.5 km/s, 71 ps, 2.9%; branch 3 at q = (1/9, 1/9, 0), ×4, 35 cm⁻¹, 4.4 km/s, 23 ps, 2.8%; branch 3 at q = (1/9, 0, 0), ×2, 30 cm⁻¹, 4.9 km/s, 28 ps, 2.7%; branch 3 at q = (1/9, 0, −1/9), ×2, 30 cm⁻¹, 4.8 km/s, 28 ps, 2.6%; branch 2 at q = (1/9, 0, 0), ×2, 13 cm⁻¹, 2.3 km/s, 110 ps, 2.4%. The modes nearest Γ also stand for the longer waves that the mesh misses, so their shares, and those of the lowest frequencies, depend on the mesh. The four-phonon rates are sampled at random, so the lifetime and share of a mode that is scattered mostly that way can be far off.", "It would be 35% higher without four-phonon scattering, the same with one isotope of each element, and the same by relaxation times, which treat every collision as resisting the flow. Tunnelling between modes gives 9% of it, or 0.17 W/(m K), which is left out of the shares of the heat above. Our own correction for the longest sound waves, which phono3py's mesh samples poorly, gives 16% of the conductivity. In grains of 100 nm, whose walls scatter every phonon, it is 1.18 W/(m K), or 62% as much. Of the heat in those grains, tunnelling aside, half is carried below 37 cm⁻¹ and nine tenths below 76, and the lowest three branches carry 84%. With the bulk crystal's tunnelling, the conductivity within such a grain is 1.30 W/(m K) along a, 1.27 along b and 1.09 along c. Tunnelling isn't calculated again for the mean values without four-phonon scattering, with one isotope of each element and in grains, but is held at 0.17 W/(m K).", "By the fitted force constants, the lowest optical mode at Γ is 57 cm⁻¹, moving the atoms mostly along b, with 45% of its kinetic energy on Cd, 33% on Cu and 11% on Se; and the lowest mode of the waves that double the cell, at q = (1, 0, 1/2), is 47 cm⁻¹, with 56% of its kinetic energy on Cd and 25% on Se.", "At 600 K its phonons are strongly damped. Heat then also shifts their frequencies, which is left out, and can change the value by a third or more.", "A separate calculation of its harmonic spectrum, by frozen waves, found no imaginary mode at its own wavevectors."]}, "run_times": {"this_property": ["Drawing of randomly displaced supercells: 1 s on 4 vCPUs (Intel Xeon).", "r²SCAN single point, 74 runs: from 12 s (40 atoms, 12 k-points) to 28 s (40 atoms, 24 k-points) on 16 vCPUs (AMD EPYC), summing to 21 min.", "r²SCAN single point, 108 runs: from 21 s (24 atoms, 12 k-points) to 45 s (40 atoms, 2×2×2 k-mesh) on 4 vCPUs (AMD EPYC), summing to 60 min.", "r²SCAN DFPT permittivity and Born charges with their ground state (8 atoms, 245 k-points, further k-points of its own for the field's response): 9.6 min on 4 vCPUs (Intel Xeon Platinum 8488C).", "phono3py and FourPhonon, phonon Boltzmann transport with three-phonon scattering and randomly sampled four-phonon processes, after a fit of force constants to given forces (8 atoms, 1,458 three-phonon q-points): 4.1 min on 16 vCPUs (AMD EPYC).", "Together these used 11 vCPU-hours."]}}